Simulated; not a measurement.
{"formula": "TiFeIr4Zn2", "space_group": "P4/mmm", "property": "orbital make-up of the electronic states", "method": {"name": "r²SCAN, with Löwdin's projections of the states", "program": "our DFT code", "known_error": "In our tests on 61 crystals, our DFT code and VASP agreed within 0.05 eV on a centre and 1 point on a share nine times in ten, but another choice of orbitals often changes a share by 10 to 60% of itself, and typically moves a centre by 0.1 eV, or by 0.3 for an early metal's d and 0.7 for a metal's p."}, "notes": ["Our DFT code projects the states on free atoms' orbitals, made orthogonal by Löwdin's method, and our own script averages over energy, so counts and shares are approximate.", "A shell's centre is the mean energy of the middle 80% of its filled states, over all its element's atoms, and its marks are the means around their 10% and 90% points. Its count includes its share of the bonds, so a formally empty shell has one too.", "In our tests against measurement (in arXiv:1505.05245 and arXiv:2007.11150), r²SCAN put the d states of Zn and Cd 1.6 to 3.2 eV too high.", "Energies are from the Fermi level, and states are counted down to −12 eV, or −17 for Ti 3d and Zn 3d. A shell may have gaps between its marks, so its centre is a mean and needn't be a level. Weight in a distant band can pull a mark far out, and the centre too.", "Densities of states are of both spins, and are converged to about 5%, except beside narrow peaks and in dips. Those at the Fermi level are averaged over about 0.1 eV, so beside a steep edge they take in its tail.", "The rest of the states lies in shells that aren't named, such as most elements' outer s, or in no orbital, as between the atoms. Most metals' empty p shells aren't projected on, so their neighbours' counts and shares take in part of that weight.", "These states are calculated without spin–orbit coupling, which would split Ir 5d.", "The remaining notes are on the crystal's structure and ground state.", "r²SCAN can give a metal moments that are too large, or that the real one lacks, and can choose the wrong order."], "values": {"filled_shells": {"Ti 3d": {"electrons_per_atom": 2.9, "centre_eV": -2.95, "lower_mark_eV": -5.7, "upper_mark_eV": -0.9}, "Fe 3d": {"electrons_per_atom": 6.4, "centre_eV": -3.86, "lower_mark_eV": -5.7, "upper_mark_eV": -1.3}, "Ir 5d": {"electrons_per_atom": 8.2, "centre_eV": -3.01, "lower_mark_eV": -5.7, "upper_mark_eV": -1.0}, "Zn 3d": {"electrons_per_atom": 9.9, "centre_eV": -7.15, "lower_mark_eV": -7.5, "upper_mark_eV": -5.7}}, "states_at_the_fermi_level_per_eV_per_atom": 0.18, "mean_states_per_eV_per_atom_in_ranges_from_the_fermi_level": {"−1.5 to 0 eV": 0.73, "−0.3 to 0 eV": 0.24, "0 to 0.3 eV": 0.15, "0 to 1.5 eV": 0.52}, "shares_at_the_fermi_level_percent": {"Ir 5d": 63, "Ti 3d": 10, "Fe 3d": 9, "Zn 3d": 1, "the rest": 16}, "states_at_the_fermi_level_per_eV_per_atom_of_its_element": {"Ti 3d": 0.14, "Fe 3d": 0.13, "Ir 5d": 0.22, "Zn 3d": 0.009}}, "structure": {"cell": {"a": 4.266, "c": 6.045}, "sites": [["Ti", "1a", 0, 0, 0], ["Fe", "1d", 0.5, 0.5, 0.5], ["Ir", "4i", 0, 0.5, 0.2541], ["Zn", "1b", 0, 0, 0.5], ["Zn", "1c", 0.5, 0.5, 0]], "relaxed_in": "r²SCAN", "starting_structure": "a calculated one from the Open Quantum Materials Database"}, "ground_state": {"method": "r²SCAN", "program": "our DFT code", "energy_above_hull_meV_per_atom": 0, "magnetic_order": "ferromagnetic"}, "notes_on_the_results": {"notes": ["Within 1.5 eV of the Fermi level the density of states, per eV and atom and averaged over about 0.1 eV, is highest (1.12) at +1.45 eV. Within 1.5 eV of the Fermi level it is lowest (0.11) at +0.55 eV."]}, "run_times": {"this_property": ["Our DFT code, r²SCAN single point with density of states (8 atoms, 384 k-points, 2,816-point k-mesh for the density of states, spin-polarised): 41 s on 16 vCPUs (AMD EPYC)."]}}